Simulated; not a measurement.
{"title": "H₂(g) + Br* → H* + HBr(g), at a surface Si atom on Br-covered Si(001)-2×1", "sort": "exchange with a surface group", "process": "epitaxy on Si from the vapour, or its doping, pretreatment or contamination", "equation": "H₂(g) + Br* → H* + HBr(g)", "surface": "Br-covered Si(001)-2×1: rows of dimers, eight to a cell. Each dangling bond bears Br. The site is a surface Si atom. In the equation, * marks a group on the surface.", "molecules": ["hydrogen"], "series": [{"series": "exchange with a surface group, as the crystal changes (reaction: H₂(g) + Br* → H* + HBr(g); face: (001)-2×1; cover of the other sites: Br)", "what_changes": "the crystal", "here": "Si, at a surface Si atom"}, {"series": "exchange with a surface group, as the face changes (reaction: H₂(g) + Br* → H* + HBr(g); crystal: Si; cover of the other sites: Br; at a surface Si atom)", "what_changes": "the face", "here": "(001)-2×1"}], "method": {"slab": "The slab has 7 atomic layers, and was built at the bulk's r²SCAN+rVV10 lattice constants. Its lowest two layers are held, as is the underside's ending of H. The top's reconstruction and cover were chosen, and weren't tested against others. For this record DFT relaxed all but the 64 held atoms of the slab's 160 (Si₁₁₂H₃₂Br₁₆), in a periodic cell of 15.37 by 15.37 Å at 90° (2.36 nm²) that is 27.5 Å high.", "dft": "Plane-wave PAW DFT in our DFT code, with a cutoff of 510 eV (around which the plane waves fade out), the single k-point (0.25, 0.25), Gaussian smearing of 0.02 eV and a dipole correction. Each gas is one molecule in a box, at the same cutoff. Structures were converged on r²SCAN+rVV10's own forces, to 0.03 eV/Å unless a doubt says otherwise, by our optimiser, in which a learned potential only chooses the next point. Each energy is then a single point with a search for lower electronic states, magnetic ones included. The values in HSE06-D3(BJ), rev-vdW-DF2, RPBE and ωB97M-V are such single points on r²SCAN+rVV10's structures, and not those methods' own minima or saddles. RPBE has no dispersion term, so can put a state that dispersion binds, as it does a large adsorbed molecule, far too high.", "search": "Paths were searched with the potential PET-MAD (PET-MAD-S 1.6, learned from r²SCAN without spin), with D3(BJ) added. From 1 choice of reacting atoms it relaxed 105 poses with the bonds half made, tried to climb from 11 of them to saddles, and drove the bonds from 10 other starts, and found 21 paths, repeats included. 2 of the lowest paths were then tried in DFT. The record gives one that runs downhill from the gas if there is one, and otherwise the lowest, preferring those without side reactions. Each saddle has a negative curvature in DFT, and was followed down on both sides. A lower path, or another reaction altogether, may exist. Any barrier between the gas and the path's start wasn't searched for in DFT.", "clusters": "A value “on a cluster” is the slab's in ωB97M-V, plus the named method's less ωB97M-V's on H11BrSi4, which is cut from each structure around the reacting atoms, with H on its 9 cut bonds. A gas is its own cluster. Those runs are our DFT code's, all-electron and scalar-relativistic, with the functionals in x2c-TZVPPall with added diffuse functions, and with no counterpoise correction. CCSD(T) is on restricted Hartree–Fock orbitals, with a frozen core and frozen natural orbitals, in x2c-TZVPPall, and MP2 adds the step to x2c-QZVPPall with diffuse functions, without extrapolating. Whatever the cluster leaves out, such as most of a molecule's binding by dispersion, stays the hybrid's. As a test of the cut, the change from r²SCAN+rVV10 to ωB97M-V in the barrier differs by 0.05 eV between cluster and slab, or 2% of that value.", "zero_point_terms": "They are harmonic, from the vibrations of 7 atoms at and around the reacting bonds, with all the others held. Each is for r²SCAN+rVV10's own states, and needn't suit a method whose value is between others.", "warnings": "The optimiser's points go through the program's interface for dynamics, which can warn of a trajectory's energy whenever the search jumps to an unrelated structure. A real change of electronic state at a given structure shows against its single point, and is then listed as a doubt."}, "known_errors": ["This sort of step hasn't been checked against measurements. Where 17 of our saddles' energies from the gas were set against experiments, mostly for small molecules on silicon and metals, r²SCAN+rVV10 was off by 0.38 eV on average (70% of their mean size), and too low in 16. On the same structures the error was 0.30 eV (55%) in rev-vdW-DF2, 0.28 eV (51%) in RPBE.", "In 94 random steps of this kind, a second search with two to four times the tries found a path more than 0.1 eV lower, or one with no barrier, in 6, where barriers averaged 1.0 eV. Six slower ones hadn't ended, and neither search can find a mechanism that wasn't among its routes.", "On our structures, mostly of non-metals, VASP's single points repeated 133 of r²SCAN+rVV10's barriers to 0.008 eV on average (1% of their mean size), and 159 reaction energies to 0.012 eV (1%). A finer k-mesh moved such values by under 0.01 eV on average (under 1%), and by 0.17 eV at most.", "Energies are electronic ones, extrapolated to no smearing, with no zero-point, thermal or entropy terms and no spin–orbit coupling. They hold for this slab and coverage, and the slab's size wasn't varied for this case."], "reacting_bonds": {"site_and_mechanism": "the two bonds swap partners", "bonds_to_form": ["H161–Si11", "H162–Br159"], "bonds_to_break": ["H161–H162", "Si11–Br159"]}, "outcome": "One saddle was found on the path.", "values": [{"quantity": "barrier", "definition": "The energy of the saddle less that of the path's start.", "eV": {"r²SCAN+rVV10": 2.0, "CCSD(T) on a cluster": 2.18, "HSE06-D3(BJ)": 1.98, "rev-vdW-DF2": 1.95, "RPBE": 2.38, "ωB97M-V": 2.11}, "agreement": "The slab's 4 methods with dispersion span 0.16 eV, or 8% of r²SCAN+rVV10's value.", "zero_point_term_to_add_eV": {"r²SCAN+rVV10": 0.05}}, {"quantity": "saddle's energy from the gas", "definition": "The energy of the saddle less that of the reactants apart. It's negative where the saddle lies below the gas's level.", "eV": {"r²SCAN+rVV10": 1.97, "CCSD(T) on a cluster": 2.14, "HSE06-D3(BJ)": 1.93, "rev-vdW-DF2": 1.92, "RPBE": 2.39, "ωB97M-V": 2.07}, "agreement": "The slab's 4 methods with dispersion agree on the sign, and span 0.15 eV, or 8% of r²SCAN+rVV10's value. RPBE, without dispersion, has the same sign as r²SCAN+rVV10.", "zero_point_term_to_add_eV": {"r²SCAN+rVV10": 0.08}}, {"quantity": "reverse barrier", "definition": "The energy of the saddle less that of the path's end.", "eV": {"r²SCAN+rVV10": 1.35, "CCSD(T) on a cluster": 1.55, "HSE06-D3(BJ)": 1.31, "rev-vdW-DF2": 1.32, "RPBE": 1.98, "ωB97M-V": 1.46}, "agreement": "The slab's 4 methods with dispersion span 0.15 eV, or 11% of r²SCAN+rVV10's value.", "zero_point_term_to_add_eV": {"r²SCAN+rVV10": 0.0}}, {"quantity": "adsorption energy", "definition": "The energy of the path's start less that of the reactants apart. It's negative where the gas binds, before it reacts. Only places near the reacting sites were searched.", "eV": {"r²SCAN+rVV10": -0.03, "CCSD(T) on a cluster": -0.04, "HSE06-D3(BJ)": -0.05, "rev-vdW-DF2": -0.04, "RPBE": 0.01, "ωB97M-V": -0.04}, "agreement": "The slab's 4 methods with dispersion agree on the sign, and span 0.02 eV.", "zero_point_term_to_add_eV": {"r²SCAN+rVV10": 0.03}}, {"quantity": "reaction energy", "definition": "The energy of the products apart less that of the reactants apart. It's negative where the step releases energy. The surface after was relaxed from this path's end, and may not be in its lowest form.", "eV": {"r²SCAN+rVV10": 0.78, "CCSD(T) on a cluster": 0.75, "HSE06-D3(BJ)": 0.83, "rev-vdW-DF2": 0.76, "RPBE": 0.38, "ωB97M-V": 0.76}, "agreement": "The slab's 4 methods with dispersion agree on the sign, and span 0.07 eV, or 9% of r²SCAN+rVV10's value. RPBE, without dispersion, has the same sign as r²SCAN+rVV10.", "zero_point_term_to_add_eV": {"r²SCAN+rVV10": 0.07}}, {"quantity": "reaction energy before anything leaves", "definition": "The energy of the path's end less that of the reactants apart.", "eV": {"r²SCAN+rVV10": 0.63, "CCSD(T) on a cluster": 0.6, "HSE06-D3(BJ)": 0.62, "rev-vdW-DF2": 0.6, "RPBE": 0.41, "ωB97M-V": 0.61}, "agreement": "The slab's 4 methods with dispersion agree on the sign, and span 0.03 eV, or 5% of r²SCAN+rVV10's value. RPBE, without dispersion, has the same sign as r²SCAN+rVV10.", "zero_point_term_to_add_eV": {"r²SCAN+rVV10": 0.07}}, {"quantity": "desorption energy of what leaves", "definition": "The energy of the products apart less that of the path's end. It includes the surface's relaxation afterwards, and no barrier to it was searched for.", "eV": {"r²SCAN+rVV10": 0.16, "CCSD(T) on a cluster": 0.16, "HSE06-D3(BJ)": 0.21, "rev-vdW-DF2": 0.16, "RPBE": -0.03, "ωB97M-V": 0.15}, "agreement": "The slab's 4 methods with dispersion agree on the sign, and span 0.06 eV, or 38% of r²SCAN+rVV10's value.", "zero_point_term_to_add_eV": {"r²SCAN+rVV10": 0.0}}], "rate_constants": {"about": "log₁₀ of rates in s⁻¹ over one saddle at one site, by harmonic transition-state theory. Each takes its method's energies, and r²SCAN+rVV10's quantum vibrations of the atoms that the zero-point terms cover, with those under 50 cm⁻¹ raised to that. The spread is that of the methods with dispersion. It isn't the whole error, since tunnelling, other paths, anharmonic motion and the other atoms' entropy are left out. None is given where a barrier is too low for the theory, or from a molecule that the method binds by under 3kT. They haven't been checked against measurements, and aren't rates of growth or etching.", "tables": [{"of": "From the gas over the saddle. It's for a free site and an ideal gas at 1 Torr, and holds while adsorbed molecules mostly desorb again. None is given where they would mostly fill the site.", "rates": [{"celsius": 400, "log10_per_second": {"r²SCAN+rVV10": -10.9, "CCSD(T) on a cluster": -12.2, "HSE06-D3(BJ)": -10.6, "rev-vdW-DF2": -10.5, "RPBE": -14.1, "ωB97M-V": -11.7}, "spread_in_decades": 1.7}, {"celsius": 600, "log10_per_second": {"r²SCAN+rVV10": -7.5, "CCSD(T) on a cluster": -8.5, "HSE06-D3(BJ)": -7.2, "rev-vdW-DF2": -7.2, "RPBE": -9.9, "ωB97M-V": -8.1}, "spread_in_decades": 1.3}, {"celsius": 800, "log10_per_second": {"r²SCAN+rVV10": -5.3, "CCSD(T) on a cluster": -6.1, "HSE06-D3(BJ)": -5.1, "rev-vdW-DF2": -5.1, "RPBE": -7.3, "ωB97M-V": -5.8}, "spread_in_decades": 1.0}, {"celsius": 1000, "log10_per_second": {"r²SCAN+rVV10": -3.8, "CCSD(T) on a cluster": -4.5, "HSE06-D3(BJ)": -3.6, "rev-vdW-DF2": -3.6, "RPBE": -5.5, "ωB97M-V": -4.2}, "spread_in_decades": 0.9}]}, {"of": "Backwards from the path's end over the saddle. The molecule can desorb instead, so this doesn't rank gases by how readily they react.", "rates": [{"celsius": 400, "log10_per_second": {"r²SCAN+rVV10": null, "CCSD(T) on a cluster": null, "HSE06-D3(BJ)": 1.2, "rev-vdW-DF2": null, "RPBE": null, "ωB97M-V": null}}]}]}, "states": {"about": "All of these are r²SCAN+rVV10's, unless a key names another method. An atom's number is its place in the cell, and a bonded neighbour is any atom within about 1.3 times the sum of the covalent radii, which at a saddle can be a mere contact. Energies count from the surface before the step, with any arriving gas far away. An imaginary wavenumber is from DFT's curvature along a direction that the optimiser's model gave, so its size is a lower limit. Stiff vibrations are the harmonic ones above 1300 cm⁻¹, of the atoms around the reacting bonds alone. Bader's charges are left out where their basins were doubtful, and on a slab with covalent bonds between like atoms, where their signs can mislead. Löwdin's are on another scale, and are too positive by the electrons that their orbitals miss, as their mean shows. A slab's gap and edges are those of the whole thin slab at its k-points, surface states and underside included, so they aren't the material's own. Those points omit Γ, so they can overstate even the slab's gap, and serve only to compare states. Where a molecule has no bound empty level, its LUMO is a state of its box. The dipole is the whole cell's, and is positive where its positive end is on top.", "in_order": [{"state": "the surface before the step", "is": "a minimum", "lengths_Å": {"Si11–Br159": 2.22}, "bonded_neighbours_Å": {"Si11": "Br159 2.22, Si23 2.35, Si27 2.35, Si12 2.41", "Br159": "Si11 2.22"}, "loewdin_charges_e": {"Si11": 0.29, "Br159": -0.14, "mean of all atoms": 0.04}, "gap_eV": {"r²SCAN+rVV10": 1.82, "HSE06-D3(BJ)": 2.3}, "band_edges_from_the_vacuum_eV": {"r²SCAN+rVV10": {"highest_filled": -6.12, "lowest_empty": -4.3}, "HSE06-D3(BJ)": {"highest_filled": -6.45, "lowest_empty": -4.15}}, "dipole_e_Å": -0.88}, {"state": "the arriving gas", "is": "a molecule of H₂", "lengths_Å": {"H161–H162": 0.74}, "stiff_vibrations_per_cm": [4431], "bonded_neighbours_Å": {"H161": "H162 0.74", "H162": "H161 0.74"}, "loewdin_charges_e": {"H161": 0.04, "H162": 0.04, "mean of all atoms": 0.04}, "homo_lumo_gap_eV": {"r²SCAN+rVV10": 10.91, "HSE06-D3(BJ)": 11.48}}, {"state": "the path's start", "is": "a minimum", "energy_eV": -0.03, "lengths_Å": {"H161–Si11": 5.3, "H162–Br159": 3.6, "H161–H162": 0.74, "Si11–Br159": 2.22}, "stiff_vibrations_per_cm": [4423], "bonded_neighbours_Å": {"Si11": "Br159 2.22, Si27 2.35, Si23 2.35, Si12 2.42", "Br159": "Si11 2.22", "H161": "H162 0.74", "H162": "H161 0.74"}, "loewdin_charges_e": {"Si11": 0.29, "Br159": -0.14, "H161": 0.04, "H162": 0.04, "mean of all atoms": 0.04}, "gap_eV": {"r²SCAN+rVV10": 1.82, "HSE06-D3(BJ)": 2.3}, "dipole_e_Å": -0.89}, {"state": "the saddle", "is": "a saddle", "energy_eV": 1.97, "lengths_Å": {"H161–Si11": 1.69, "H162–Br159": 1.87, "H161–H162": 0.9, "Si11–Br159": 2.85}, "angles_deg": {"H162–H161–Si11": 85, "Br159–Si11–H161": 69, "H161–H162–Br159": 167, "Si11–Br159–H162": 39}, "imaginary_wavenumber_per_cm": 517, "stiff_vibrations_per_cm": [1378, 2352], "bonded_neighbours_Å": {"Si11": "H161 1.69, H162 1.83, Si23 2.33, Si27 2.33, Si12 2.39, Br159 2.85", "Br159": "H162 1.87, Si11 2.85", "H161": "H162 0.90, Si11 1.69", "H162": "H161 0.90, Si11 1.83, Br159 1.87"}, "loewdin_charges_e": {"Si11": 0.34, "Br159": -0.38, "H161": 0.05, "H162": 0.18, "mean of all atoms": 0.04}, "gap_eV": {"r²SCAN+rVV10": 1.78, "HSE06-D3(BJ)": 2.25}, "dipole_e_Å": -0.86}, {"state": "the path's end", "is": "a minimum", "energy_eV": 0.63, "lengths_Å": {"H161–Si11": 1.49, "H162–Br159": 1.42, "H161–H162": 1.9, "Si11–Br159": 4.75}, "stiff_vibrations_per_cm": [2168, 2565], "bonded_neighbours_Å": {"Si11": "H161 1.49, Si27 2.35, Si23 2.35, Si12 2.40", "Br159": "H162 1.42", "H161": "Si11 1.49", "H162": "Br159 1.42"}, "loewdin_charges_e": {"Si11": 0.17, "Br159": -0.13, "H161": -0.06, "H162": 0.2, "mean of all atoms": 0.04}, "gap_eV": {"r²SCAN+rVV10": 1.84, "HSE06-D3(BJ)": 2.31}, "dipole_e_Å": -0.99}, {"state": "the surface after the step", "is": "a minimum", "lengths_Å": {"H161–Si11": 1.49}, "stiff_vibrations_per_cm": [2195], "bonded_neighbours_Å": {"Si11": "H161 1.49, Si23 2.35, Si27 2.35, Si12 2.41", "H161": "Si11 1.49"}, "loewdin_charges_e": {"Si11": 0.16, "H161": -0.02, "mean of all atoms": 0.04}, "gap_eV": {"r²SCAN+rVV10": 1.84, "HSE06-D3(BJ)": 2.31}, "band_edges_from_the_vacuum_eV": {"r²SCAN+rVV10": {"highest_filled": -6.12, "lowest_empty": -4.28}, "HSE06-D3(BJ)": {"highest_filled": -6.45, "lowest_empty": -4.13}}, "dipole_e_Å": -0.86}, {"state": "the leaving gas", "is": "a molecule of HBr", "lengths_Å": {"H162–Br159": 1.42}, "stiff_vibrations_per_cm": [2637], "bonded_neighbours_Å": {"Br159": "H162 1.42", "H162": "Br159 1.42"}, "loewdin_charges_e": {"Br159": -0.14, "H162": 0.22, "mean of all atoms": 0.04}, "homo_lumo_gap_eV": {"r²SCAN+rVV10": 6.8, "HSE06-D3(BJ)": 7.32}}]}, "structures": {"about": "Positions in Å of the reacting groups and the atoms that hold them, with the vacuum along +z. The slab is periodic in its plane, so two bonded atoms may be printed a cell apart. The minima and saddles are r²SCAN+rVV10's.", "the path's start": "Si11 8.40 7.69 14.98; Si12 10.82 7.69 14.98; Si23 7.78 5.77 13.77; Si27 7.78 9.61 13.77; Br159 7.67 7.69 17.07; H161 9.95 5.82 19.68; H162 9.21 5.77 19.70", "the saddle": "Si11 8.48 7.69 14.79; Si12 10.87 7.69 14.92; Si23 7.79 5.74 13.73; Si27 7.79 9.64 13.73; Br159 5.90 7.76 16.00; H161 8.61 7.66 16.47; H162 7.71 7.69 16.46", "the path's end": "Si11 8.37 7.69 14.96; Si12 10.78 7.69 14.99; Si23 7.78 5.77 13.74; Si27 7.78 9.60 13.74; Br159 7.20 7.80 19.56; H161 7.84 7.69 16.35; H162 7.74 7.74 18.25"}, "run_times": ["relaxations with the learned potential PET-MAD and D3(BJ) (160 atoms): 57 s on 8 vCPUs (AMD EPYC).", "search for the step's paths with the learned potential PET-MAD and D3(BJ) (162 atoms): 1,165 s on 16 vCPUs (AMD EPYC).", "r²SCAN+rVV10 relaxation in our DFT code, with the learned potential PET-MAD choosing the steps, 4 runs (160 to 162 atoms): 45 to 201 s each on 16 vCPUs (AMD EPYC, Intel Xeon).", "r²SCAN+rVV10 single point in our DFT code, with a search for lower electronic states, 7 runs (160 to 162 atoms): 125 to 236 s each on 16 vCPUs (AMD EPYC, Intel Xeon).", "r²SCAN+rVV10 relaxation of a molecule in our DFT code, with the learned potential PET-MAD choosing the steps, 2 runs (2 atoms): 15 to 27 s each on 8 vCPUs (AMD EPYC, AMD EPYC 9755).", "r²SCAN+rVV10 single point of a molecule in our DFT code, with a search for lower electronic states, 2 runs (2 atoms): 18 to 33 s each on 8 vCPUs (AMD EPYC, AMD EPYC 9755).", "r²SCAN+rVV10 search for saddles and their ends in our DFT code, with the learned potential PET-MAD choosing the steps (162 atoms): 832 s on 16 vCPUs (AMD EPYC).", "rev-vdW-DF2 single point of a molecule in our DFT code, with a search for lower electronic states, 2 runs (2 atoms): 9 to 28 s each on 8 vCPUs (AMD EPYC, Intel Xeon).", "RPBE single point of a molecule in our DFT code, with a search for lower electronic states, 2 runs (2 atoms): 6 to 18 s each on 8 vCPUs (AMD EPYC, Intel Xeon).", "HSE06-D3(BJ) single point of a molecule in our DFT code, with a search for lower electronic states, 2 runs (2 atoms): 9 to 28 s each on 8 vCPUs (AMD EPYC, Intel Xeon).", "ωB97M-V single point of a molecule in our DFT code, with a search for lower electronic states, 2 runs (2 atoms): 22 to 56 s each on 8 vCPUs (AMD EPYC, Intel Xeon).", "rev-vdW-DF2 single point in our DFT code, with a search for lower electronic states (160 atoms): 98 s on 16 vCPUs (AMD EPYC).", "RPBE single point in our DFT code, with a search for lower electronic states (160 atoms): 85 s on 16 vCPUs (Intel Xeon).", "HSE06-D3(BJ) single point in our DFT code, with a search for lower electronic states (160 atoms): 1,319 s on 16 vCPUs (Intel Xeon).", "a run of our DFT code that needed more memory, 2 runs (160 atoms): 1,463 to 1,792 s each on 16 vCPUs (AMD EPYC 9755).", "ωB97M-V single point in our DFT code, with a search for lower electronic states (160 atoms): 2,468 s on 32 vCPUs (AMD EPYC 9755).", "rev-vdW-DF2 single points on 4 structures in our DFT code, with a search for lower electronic states (162 atoms): 511 s on 16 vCPUs (Intel Xeon).", "RPBE single points on 4 structures in our DFT code, with a search for lower electronic states (162 atoms): 240 s on 16 vCPUs (AMD EPYC).", "HSE06-D3(BJ) single points on 4 structures in our DFT code, with a search for lower electronic states (162 atoms): 2,879 s on 16 vCPUs (AMD EPYC).", "ωB97M-V single points on 4 structures in our DFT code, with a search for lower electronic states (162 atoms): 11,598 s on 32 vCPUs (AMD EPYC 9755).", "r²SCAN+rVV10 force constants by finite differences in our DFT code, 5 runs (160 to 162 atoms): 723 to 1,443 s each on 16 vCPUs (Intel Xeon).", "r²SCAN+rVV10 force constants by finite differences in our DFT code, 2 runs (2 atoms): 22 to 51 s each on 8 vCPUs (AMD EPYC, Intel Xeon).", "single points of a molecule or a capped cluster in HSE06-D3(BJ), ωB97M-V, r²SCAN+rVV10, in a triple-zeta basis, in our DFT code, 7 runs (2 to 16 atoms): 5 to 32 s each on 8 vCPUs (AMD EPYC, Intel Xeon).", "CCSD(T) of a molecule or a capped cluster in a triple-zeta basis, with MP2 in a quadruple-zeta one, in our DFT code, 4 runs (14 to 16 atoms): 29 to 44 s each on 16 vCPUs (AMD EPYC, Intel Xeon).", "CCSD(T) of a molecule or a capped cluster in a triple-zeta basis, with MP2 in a quadruple-zeta one, in our DFT code, 3 runs (2 to 14 atoms): 5 to 70 s each on 8 vCPUs (AMD EPYC, Intel Xeon)."]}